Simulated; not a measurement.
{"formula": "Rb3NaMg2Br8", "space_group": "P-3m1", "property": "band gap", "method": {"name": "HSE06, without phonons or spin–orbit coupling, but for the values that name the coupling", "program": "dft"}, "notes": ["The change that spin–orbit coupling makes to the gap is from HSE06 made self-consistent with it."], "structure": {"cell": {"a": 7.632, "c": 9.63}, "sites": [["Rb", "1a", 0, 0, 0], ["Rb", "2d", "1/3", "2/3", 0.3923], ["Na", "1b", 0, 0, 0.5], ["Mg", "2d", "1/3", "2/3", 0.8035], ["Br", "2d", "1/3", "2/3", 0.055], ["Br", "6i", 0.1645, 0.8355, 0.6899]], "relaxed_in": "r²SCAN+rVV10", "starting_structure": "a calculated one from the Alexandria database"}, "values": {"band_gap_eV": 5.31, "gap_type": "direct", "valence_top_at": "Γ", "conduction_bottom_at": "Γ", "least_direct_gap_eV": 5.31, "band_gap_with_spin_orbit_eV": 5.19, "least_direct_gap_with_spin_orbit_eV": 5.19}, "ground_state": {"method": "r²SCAN+rVV10", "program": "dft", "energy_above_hull_meV_per_atom": 55, "band_gap_eV": 4.74, "magnetic_order": "none"}, "notes_on_the_results": {"on_the_method": {"known_error": "In our tests on ten ionic halides to which it gave 4 to 6 eV, HSE06 was 1.1 to 2.6 eV narrower than the measured band gap."}}, "run_times": {"this_property": ["HSE06 single point with band energies, 2 runs (14 atoms): 18 s (9 k-points, bands at 4 k-points) and 30 s (18 k-points, bands at 2 k-points) on 16 vCPUs (Intel Xeon).", "r²SCAN+SOC single point with band energies (14 atoms, 18 k-points, with a search for the band edges over many further k-points): 8 s on 16 vCPUs (Intel Xeon).", "HSE06+SOC single point (14 atoms, 9 k-points): 37 s on 16 vCPUs (Intel Xeon).", "r²SCAN single point, 2 runs (14 atoms): 8 s (18 k-points) and 13 s (100 k-points) on 4 vCPUs (Intel Xeon).", "r²SCAN single point with band energies, 2 runs (14 atoms, 18 k-points): 12 s (bands at 4 k-points) and 22 s (bands at 24 k-points) on 4 vCPUs (Intel Xeon).", "Together these used 28 vCPU-minutes."]}}